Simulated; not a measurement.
{"formula": "LiPrW2O8", "space_group": "P-1", "property": "effective masses", "method": {"name": "r²SCAN without spin–orbit coupling or phonons, as the bare bands' conductivity masses, averaged over each edge's carriers at 300 K", "program": "Our DFT code and BoltzTraP2 26.3.1"}, "notes": ["A carrier's mass is the harmonic mean over directions.", "The distance to the next band is the least at one k-point, among the states within 0.1 eV of the edge.", "Spin–orbit coupling on its heavy atoms can change the masses markedly.", "Real 4f levels, which are left out, can lie within the gap, and then take the place of a band edge.", "Coordinates of k are in the reciprocal axes of the conventional cell.", "The remaining notes are on the crystal's structure and ground state.", "Pr is calculated as trivalent, with its 4f electrons held in the core, so their moment and levels are left out. Its PAW file is pslibrary's, regenerated with an added f projector that was set by agreement with VASP.", "Pr's filled 4f level can really lie above the anions' bands, and narrow the gap greatly.", "The gap in r²SCAN is usually too narrow, unless a real 4f level lies inside it.", "The ground state's values with spin–orbit coupling are our DFT code's without it, plus the changes that VASP finds in r²SCAN, since our DFT code can't add it with our PAW files that hold 4f electrons in the core."], "caution": "Some of these results are doubtful; see the notes after them.", "structure": {"cell": {"a": 7.102, "b": 7.376, "c": 7.535, "alpha": 114.26, "beta": 115.34, "gamma": 91.09}, "sites": [["Li", "2i", 0.2537, 0.1717, 0.0007], ["Pr", "2i", 0.1816, 0.7873, 0.4583], ["W", "2i", 0.2568, 0.7944, 0.0261], ["W", "2i", 0.3565, 0.401, 0.7154], ["O", "2i", 0.0409, 0.8047, 0.0912], ["O", "2i", 0.1397, 0.4935, 0.8057], ["O", "2i", 0.181, 0.1476, 0.5695], ["O", "2i", 0.1805, 0.8658, 0.8098], ["O", "2i", 0.2923, 0.4895, 0.5185], ["O", "2i", 0.3861, 0.6699, 0.2571], ["O", "2i", 0.4448, 0.0324, 0.2471], ["O", "2i", 0.4848, 0.3275, 0.0125]], "relaxed_in": "r²SCAN", "starting_structure": "a measured one from the Crystallography Open Database"}, "values": {"electron_mass_mₑ": 6.3, "electron_masses_by_direction_mₑ": {"at 13° from [1−1−1]": 3.9, "at 16° from [101]": 6.3, "at 20° from the normal to the ac plane": 17}, "electron_density_of_states_mass_mₑ": 6.5, "effective_density_of_conduction_states_at_300_K_per_cm3": 4.2e+20, "conduction_bottom_at": "zone-boundary point k = (0, 0.5, −0.5)", "distance_to_the_next_conduction_band_eV": 0.24, "hole_mass_mₑ": 5.7, "hole_masses_by_direction_mₑ": {"at 3° from [1−10]": 3.4, "at 4° from [110]": 6.1, "at 5° from the normal to the ab plane": 15}, "hole_density_of_states_mass_mₑ": 6.8, "effective_density_of_valence_states_at_300_K_per_cm3": 4.4e+20, "valence_top_at": "near k = (−0.45, 0.05, 0.33)", "distance_to_the_next_valence_band_eV": 0.02}, "ground_state": {"method": "r²SCAN", "program": "our DFT code", "energy_above_hull_meV_per_atom": 0, "magnetic_order_without_4f_moments": "none"}, "notes_on_the_results": {"notes": ["The remaining notes are on the crystal's structure and ground state.", "Learned potentials relaxed some other structures of this formula and put them higher, and DFT didn't calculate them, so one may still be lower."], "on_the_method": {"known_error": "We have no test on bands as narrow as its electrons' and holes', whose masses depend strongly on the functional, and whose real carriers often hop as small polarons."}}, "run_times": {"this_property": ["Our DFT code, r²SCAN single point with band energies, 5 runs (24 atoms, 36 k-points): from 9 s (bands at 14 k-points) to 25 s (bands at 320 k-points) on 16 vCPUs (AMD EPYC), summing to 96 s.", "Our DFT code, r²SCAN single point with band energies (24 atoms, 36 k-points, bands at 1 k-point): 22 s on 4 vCPUs (AMD EPYC).", "BoltzTraP2, band interpolation and Boltzmann transport (24 atoms, 11 bands, 354 irreducible k-points): 9 s on 4 vCPUs (AMD EPYC).", "Together these used 28 vCPU-minutes."]}}